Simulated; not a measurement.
{"formula": "SnTaTe2", "space_group": "P-6m2", "property": "Mössbauer parameters", "of": {"nucleus": "119Sn"}, "method": {"name": "r²SCAN+rVV10", "program": "dft", "known_error": "In our tests its isomer shifts missed 27 measured ones by 0.12 mm/s on average, and its splittings were typically a quarter off, and too large for tin(II)."}, "notes": ["The parameters are for atoms at rest. Velocities are for the γ ray of 23.87 keV. The splitting has the sign of eQVzz, for the excited level's tabulated quadrupole moment Q of −132 mb (Stone, IAEA, INDC(NDS)-0833, 2021).", "The isomer shift is against CaSnO₃ or SnO₂, from the density at the nucleus by a straight line that is fitted to the measured shifts of 27 sites. How well it ranks similar crystals hasn't been tested.", "Spin–orbit coupling is left out, which can move the gradients at and beside Sn, Ta and Te. In our tests it moved some heavy elements' by next to nothing, and Bi's in Bi₂Se₃ by over half."], "structure": {"cell": {"a": 3.616, "c": 9.907}, "sites": [["Sn", "1a", 0, 0, 0], ["Ta", "1d", "1/3", "2/3", 0.5], ["Te", "2g", 0, 0, 0.3168]], "relaxed_in": "r²SCAN+rVV10", "starting_structure": "a calculated one from the Alexandria database"}, "values": {"sites": {"Sn": {"isomer_shift_mm_per_s": 3.16, "quadrupole_splitting_mm_per_s": -0.92, "Vzz_1e21_V_per_m2": 11.1, "asymmetry": 0, "Vzz_axis": "along c (towards a neighbouring Te)"}}}, "ground_state": {"method": "r²SCAN+rVV10", "program": "dft", "energy_above_hull_meV_per_atom": 113, "magnetic_order": "none"}, "notes_on_the_results": {"notes": ["By Löwdin's projections, Sn's valence shell holds 1.81 s and 2.17 p electrons, of which the p orbital along the axis of Vzz holds 0.62 electrons, and the two across it 0.77 each on average. These counts move charge from anions to cations, so they compare only between sites with like neighbours, and to about 0.03 electron. In our tests an imbalance of under 0.2 electron followed the gradient poorly. In a few test crystals an s electron was worth about +3.6 mm/s of shift, and a p electron −0.4."]}, "run_times": {"this_property": ["r²SCAN+rVV10 single point with electric field gradients, 2 runs (4 atoms): 7 s (4,761 k-points) and 13 s (11,532 k-points) on 16 vCPUs (AMD EPYC).", "r²SCAN+rVV10 single point (4 atoms, 2,268 k-points): 38 s on 4 vCPUs (Intel Xeon).", "Together these used 7.9 vCPU-minutes."]}}